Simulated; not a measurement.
{"material": "amorphous Ta₀.₈Y₀.₂O₂.₃ on GaN", "family": "amorphous insulators on GaN and silicon carbide", "design": {"channel": "GaN", "host": "Ta", "guest": "Y", "share": 0.2, "nitrogen": 0}, "what": "one periodic stack of amorphous Ta₀.₈Y₀.₂O₂.₃ and GaN(0001), with two interfaces", "formula": "Ga120Ta24Y6H18N120O78", "method": "Quenched from the melt with the learned potential PET-MAD, and partly relaxed in r²SCAN with the channel's inner planes held. The barriers use this stack's line-up, HSE06 edges for the channel, and dielectric-dependent PBE0 edges for the vibrating glass. The channel is two mirrored halves, whose backs are capped with hydrogen and face each other across a gap.", "check_against_measurements": {"summary": "Barriers for holes were compared with 18 photoemission values from three groups, mostly of simple oxides on GaN. A change of insulator within one group's values was 0.63 eV off, against 1.03 eV for predicting no change, but among the metal oxides alone it was hardly better than predicting no change. Barriers for electrons failed the same check (1.6 eV off, no better than no change), and oxynitrides, the interface's own dipole and the other properties are unchecked.", "properties": {"barrier for holes": {"bar": "missed, with an error in a change of 0.63 eV, where 0.5 was allowed and predicting no change gives 1.03", "least_change_taken_as_resolved": "0.65 eV"}}, "failed": {"barrier for electrons": "an error in a change of 1.63 eV, against a bar of 0.50 and 1.60 for predicting no change"}}, "known_limit": "Against 12 measured cases on GaN and SiC, ten of this method's conduction edges were within about 0.8 eV, as often high as low. MgO's was about 3 eV too low, and that of an oxide of Al and Ti 1.5 eV too high. So a change in the barrier for electrons between insulators was no better than predicting none.", "caveats": ["By our own rule, a cell is partly crystallised if its cations' strongest Bragg peak is over half a perfect crystal's. Glassy ones have 0.15 to 0.4 of it, and some lie between.", "The hybrid's gaps of these glasses can miss those of real films by about 2 eV either way. Silica's is 9.9 eV against a measured 8.9 (Afanas'ev and Stesmans, 2000), and MgO's barriers on GaN are 2.3 eV for holes and 0.1 for electrons, against a measured 1.2 and 2.8 (Supardan and colleagues, 2019)."], "against_photoemission": "This very pair wasn't compared. In the check's Ta₂O₅ on GaN, the insulator's conduction edge over the channel's valence edge is 0.78 eV above one group's measured value, and the barrier for holes is 0.44 eV above one group's measured value. This design may miss by another amount.", "quench_ps": 13.8, "partly_crystallised": false, "strongest_bragg_peak_of_the_cations": 0.285, "barriers_ev": {"electrons": 1.651, "holes": 0.765}, "r2scan_gap_at_one_k_point_ev": 2.306, "largest_force_left_ev_angstrom": 0.747, "structure_from_learned_potential": {"lattice_angstrom": [[9.567, 5.524, 0.0], [-9.567, 5.524, 0.0], [0.0, 0.0, 46.235]], "sites_fractional": [["Ga", 0.0044, 0.4985, 0.6074], ["Ga", 0.1665, 0.8313, 0.607], ["Ga", 0.0031, 0.9997, 0.6061], ["Ga", 0.1702, 0.3315, 0.6079], ["Ga", 0.3359, 0.6607, 0.6091], ["Ga", 0.3307, 0.1626, 0.6067], ["Ga", 0.5076, 0.4987, 0.6071], ["Ga", 0.6691, 0.8332, 0.5992], ["Ga", 0.4951, 0.9962, 0.6075], ["Ga", 0.6721, 0.3331, 0.6078], ["Ga", 0.8377, 0.6653, 0.6037], ["Ga", 0.8369, 0.1698, 0.6093], ["N", 0.1716, 0.666, 0.5938], ["N", 0.332, 0.9969, 0.5921], ["N", 0.1671, 0.1657, 0.5922], ["N", 0.3393, 0.4977, 0.5935], ["N", 0.4999, 0.8309, 0.5936], ["N", 0.503, 0.3296, 0.5938], ["N", 0.6688, 0.6664, 0.5916], ["N", 0.8346, 0.0032, 0.5932], ["N", 0.6665, 0.1625, 0.5948], ["N", 0.8374, 0.4968, 0.5921], ["N", 0.0029, 0.8338, 0.5918], ["N", 0.0029, 0.331, 0.5933], ["Ga", 0.1671, 0.6665, 0.5514], ["Ga", 0.3326, 0.9996, 0.5506], ["Ga", 0.1673, 0.1673, 0.5506], ["Ga", 0.3338, 0.4995, 0.5514], ["Ga", 0.4975, 0.8327, 0.5504], ["Ga", 0.5003, 0.3323, 0.5512], ["Ga", 0.6663, 0.6648, 0.5493], ["Ga", 0.8355, 0.0029, 0.5502], ["Ga", 0.6668, 0.1662, 0.5517], ["Ga", 0.8341, 0.4986, 0.5504], ["Ga", 0.0014, 0.834, 0.5502], ["Ga", 0.0008, 0.3332, 0.5512], ["N", 0.0, 0.5, 0.5368], ["N", 0.1667, 0.8333, 0.5368], ["N", 0.0, 0.0, 0.5368], ["N", 0.1667, 0.3333, 0.5368], ["N", 0.3333, 0.6667, 0.5368], ["N", 0.3333, 0.1667, 0.5368], ["N", 0.5, 0.5, 0.5368], ["N", 0.6667, 0.8333, 0.5368], ["N", 0.5, 0.0, 0.5368], ["N", 0.6667, 0.3333, 0.5368], ["N", 0.8333, 0.6667, 0.5368], ["N", 0.8333, 0.1667, 0.5368], ["Ga", 0.0, 0.5, 0.4945], ["Ga", 0.1667, 0.8333, 0.4945], ["Ga", 0.0, 0.0, 0.4945], ["Ga", 0.1667, 0.3333, 0.4945], ["Ga", 0.3333, 0.6667, 0.4945], ["Ga", 0.3333, 0.1667, 0.4945], ["Ga", 0.5, 0.5, 0.4945], ["Ga", 0.6667, 0.8333, 0.4945], ["Ga", 0.5, 0.0, 0.4945], ["Ga", 0.6667, 0.3333, 0.4945], ["Ga", 0.8333, 0.6667, 0.4945], ["Ga", 0.8333, 0.1667, 0.4945], ["N", 0.1667, 0.6667, 0.4807], ["N", 0.3333, 1.0, 0.4807], ["N", 0.1667, 0.1667, 0.4807], ["N", 0.3333, 0.5, 0.4807], ["N", 0.5, 0.8333, 0.4807], ["N", 0.5, 0.3333, 0.4807], ["N", 0.6667, 0.6667, 0.4807], ["N", 0.8333, 1.0, 0.4807], ["N", 0.6667, 0.1667, 0.4807], ["N", 0.8333, 0.5, 0.4807], ["N", 0.0, 0.8333, 0.4807], ["N", 1.0, 0.3333, 0.4807], ["Ga", 0.1667, 0.6667, 0.4383], ["Ga", 0.3333, 1.0, 0.4383], ["Ga", 0.1667, 0.1667, 0.4383], ["Ga", 0.3333, 0.5, 0.4383], ["Ga", 0.5, 0.8333, 0.4383], ["Ga", 0.5, 0.3333, 0.4383], ["Ga", 0.6667, 0.6667, 0.4383], ["Ga", 0.8333, 1.0, 0.4383], ["Ga", 0.6667, 0.1667, 0.4383], ["Ga", 0.8333, 0.5, 0.4383], ["Ga", 0.0, 0.8333, 0.4383], ["Ga", 1.0, 0.3333, 0.4383], ["N", 0.0, 0.5, 0.4245], ["N", 0.1667, 0.8333, 0.4245], ["N", 0.0, 0.0, 0.4245], ["N", 0.1667, 0.3333, 0.4245], ["N", 0.3333, 0.6667, 0.4245], ["N", 0.3333, 0.1667, 0.4245], ["N", 0.5, 0.5, 0.4245], ["N", 0.6667, 0.8333, 0.4245], ["N", 0.5, 0.0, 0.4245], ["N", 0.6667, 0.3333, 0.4245], ["N", 0.8333, 0.6667, 0.4245], ["N", 0.8333, 0.1667, 0.4245], ["Ga", 0.0, 0.5, 0.3822], ["Ga", 0.1667, 0.8333, 0.3822], ["Ga", 0.0, 0.0, 0.3822], ["Ga", 0.1667, 0.3333, 0.3822], ["Ga", 0.3333, 0.6667, 0.3822], ["Ga", 0.3333, 0.1667, 0.3822], ["Ga", 0.5, 0.5, 0.3822], ["Ga", 0.6667, 0.8333, 0.3822], ["Ga", 0.5, 0.0, 0.3822], ["Ga", 0.6667, 0.3333, 0.3822], ["Ga", 0.8333, 0.6667, 0.3822], ["Ga", 0.8333, 0.1667, 0.3822], ["N", 0.1667, 0.6667, 0.3683], ["N", 0.3333, 1.0, 0.3683], ["N", 0.1667, 0.1667, 0.3683], ["N", 0.3333, 0.5, 0.3683], ["N", 0.5, 0.8333, 0.3683], ["N", 0.5, 0.3333, 0.3683], ["N", 0.6667, 0.6667, 0.3683], ["N", 0.8333, 1.0, 0.3683], ["N", 0.6667, 0.1667, 0.3683], ["N", 0.8333, 0.5, 0.3683], ["N", 0.0, 0.8333, 0.3683], ["N", 1.0, 0.3333, 0.3683], ["H", 0.3333, 1.0, 0.3462], ["H", 0.1667, 0.1667, 0.3462], ["H", 0.3333, 0.5, 0.3462], ["H", 0.5, 0.8333, 0.3462], ["H", 0.6667, 0.6667, 0.3462], ["H", 0.6667, 0.1667, 0.3462], ["H", 0.8333, 0.5, 0.3462], ["H", 0.0, 0.8333, 0.3462], ["H", 1.0, 0.3333, 0.3462], ["Ga", 0.9987, 0.4976, 0.0029], ["Ga", 0.1664, 0.8356, 0.0032], ["Ga", 0.0003, 0.0024, 0.9997], ["Ga", 0.1665, 0.3352, 0.0014], ["Ga", 0.3307, 0.6697, 0.9987], ["Ga", 0.3314, 0.1668, 0.0009], ["Ga", 0.4969, 0.4996, 0.9981], ["Ga", 0.6655, 0.835, 0.0001], ["Ga", 0.4986, 0.0007, 0.0003], ["Ga", 0.6601, 0.3366, 0.9978], ["Ga", 0.8375, 0.6671, 0.9978], ["Ga", 0.8287, 0.1656, 0.0021], ["N", 0.1651, 0.6664, 0.0148], ["N", 0.3349, 0.0033, 0.0148], ["N", 0.1658, 0.1677, 0.0144], ["N", 0.3332, 0.5044, 0.013], ["N", 0.4974, 0.8331, 0.014], ["N", 0.4962, 0.3357, 0.0142], ["N", 0.6679, 0.6661, 0.0112], ["N", 0.8325, 0.9998, 0.0144], ["N", 0.6634, 0.1705, 0.013], ["N", 0.8299, 0.4988, 0.0133], ["N", 0.9976, 0.8352, 0.0135], ["N", 0.9973, 0.3308, 0.0151], ["Ga", 0.1675, 0.6666, 0.0567], ["Ga", 0.3345, 0.0012, 0.0567], ["Ga", 0.1667, 0.1665, 0.0563], ["Ga", 0.3341, 0.5012, 0.0556], ["Ga", 0.4995, 0.8331, 0.056], ["Ga", 0.4998, 0.334, 0.0559], ["Ga", 0.6669, 0.6661, 0.055], ["Ga", 0.8335, 0.9997, 0.0563], ["Ga", 0.6659, 0.1677, 0.0558], ["Ga", 0.8319, 0.4996, 0.0557], ["Ga", 0.9989, 0.8335, 0.0561], ["Ga", 0.9998, 0.3327, 0.0569], ["N", 0.0, 0.5, 0.07], ["N", 0.1667, 0.8333, 0.07], ["N", 0.0, 0.0, 0.07], ["N", 0.1667, 0.3333, 0.07], ["N", 0.3333, 0.6667, 0.07], ["N", 0.3333, 0.1667, 0.07], ["N", 0.5, 0.5, 0.07], ["N", 0.6667, 0.8333, 0.07], ["N", 0.5, 0.0, 0.07], ["N", 0.6667, 0.3333, 0.07], ["N", 0.8333, 0.6667, 0.07], ["N", 0.8333, 0.1667, 0.07], ["Ga", 0.0, 0.5, 0.1123], ["Ga", 0.1667, 0.8333, 0.1123], ["Ga", 0.0, 0.0, 0.1123], ["Ga", 0.1667, 0.3333, 0.1123], ["Ga", 0.3333, 0.6667, 0.1123], ["Ga", 0.3333, 0.1667, 0.1123], ["Ga", 0.5, 0.5, 0.1123], ["Ga", 0.6667, 0.8333, 0.1123], ["Ga", 0.5, 0.0, 0.1123], ["Ga", 0.6667, 0.3333, 0.1123], ["Ga", 0.8333, 0.6667, 0.1123], ["Ga", 0.8333, 0.1667, 0.1123], ["N", 0.1667, 0.6667, 0.1262], ["N", 0.3333, 1.0, 0.1262], ["N", 0.1667, 0.1667, 0.1262], ["N", 0.3333, 0.5, 0.1262], ["N", 0.5, 0.8333, 0.1262], ["N", 0.5, 0.3333, 0.1262], ["N", 0.6667, 0.6667, 0.1262], ["N", 0.8333, 1.0, 0.1262], ["N", 0.6667, 0.1667, 0.1262], ["N", 0.8333, 0.5, 0.1262], ["N", 0.0, 0.8333, 0.1262], ["N", 1.0, 0.3333, 0.1262], ["Ga", 0.1667, 0.6667, 0.1685], ["Ga", 0.3333, 1.0, 0.1685], ["Ga", 0.1667, 0.1667, 0.1685], ["Ga", 0.3333, 0.5, 0.1685], ["Ga", 0.5, 0.8333, 0.1685], ["Ga", 0.5, 0.3333, 0.1685], ["Ga", 0.6667, 0.6667, 0.1685], ["Ga", 0.8333, 1.0, 0.1685], ["Ga", 0.6667, 0.1667, 0.1685], ["Ga", 0.8333, 0.5, 0.1685], ["Ga", 0.0, 0.8333, 0.1685], ["Ga", 1.0, 0.3333, 0.1685], ["N", 0.0, 0.5, 0.1824], ["N", 0.1667, 0.8333, 0.1824], ["N", 0.0, 0.0, 0.1824], ["N", 0.1667, 0.3333, 0.1824], ["N", 0.3333, 0.6667, 0.1824], ["N", 0.3333, 0.1667, 0.1824], ["N", 0.5, 0.5, 0.1824], ["N", 0.6667, 0.8333, 0.1824], ["N", 0.5, 0.0, 0.1824], ["N", 0.6667, 0.3333, 0.1824], ["N", 0.8333, 0.6667, 0.1824], ["N", 0.8333, 0.1667, 0.1824], ["Ga", 0.0, 0.5, 0.2247], ["Ga", 0.1667, 0.8333, 0.2247], ["Ga", 0.0, 0.0, 0.2247], ["Ga", 0.1667, 0.3333, 0.2247], ["Ga", 0.3333, 0.6667, 0.2247], ["Ga", 0.3333, 0.1667, 0.2247], ["Ga", 0.5, 0.5, 0.2247], ["Ga", 0.6667, 0.8333, 0.2247], ["Ga", 0.5, 0.0, 0.2247], ["Ga", 0.6667, 0.3333, 0.2247], ["Ga", 0.8333, 0.6667, 0.2247], ["Ga", 0.8333, 0.1667, 0.2247], ["N", 0.1667, 0.6667, 0.2385], ["N", 0.3333, 1.0, 0.2385], ["N", 0.1667, 0.1667, 0.2385], ["N", 0.3333, 0.5, 0.2385], ["N", 0.5, 0.8333, 0.2385], ["N", 0.5, 0.3333, 0.2385], ["N", 0.6667, 0.6667, 0.2385], ["N", 0.8333, 1.0, 0.2385], ["N", 0.6667, 0.1667, 0.2385], ["N", 0.8333, 0.5, 0.2385], ["N", 0.0, 0.8333, 0.2385], ["N", 1.0, 0.3333, 0.2385], ["H", 0.3333, 1.0, 0.2606], ["H", 0.1667, 0.1667, 0.2606], ["H", 0.3333, 0.5, 0.2606], ["H", 0.5, 0.8333, 0.2606], ["H", 0.6667, 0.6667, 0.2606], ["H", 0.6667, 0.1667, 0.2606], ["H", 0.8333, 0.5, 0.2606], ["H", 0.0, 0.8333, 0.2606], ["H", 1.0, 0.3333, 0.2606], ["O", 0.5324, 0.2643, 0.9032], ["O", 0.5763, 0.6001, 0.7882], ["Ta", 0.709, 0.3071, 0.8864], ["O", 0.4444, 0.9639, 0.6459], ["O", 0.4623, 0.1259, 0.6933], ["O", 0.3266, 0.6832, 0.9582], ["O", 0.6238, 0.3522, 0.9595], ["O", 0.821, 0.0005, 0.915], ["Y", 0.2314, 0.2928, 0.8622], ["O", 0.3716, 0.1073, 0.7435], ["O", 0.7111, 0.3573, 0.6475], ["O", 0.8486, 0.2745, 0.863], ["O", 0.5368, 0.6321, 0.8988], ["Y", 0.1861, 0.6534, 0.6758], ["O", 0.701, 0.1448, 0.9087], ["O", 0.6328, 0.8913, 0.7324], ["O", 0.5687, 0.3936, 0.6982], ["O", 0.8424, 0.4536, 0.9124], ["O", 0.0015, 0.3311, 0.6984], ["O", 0.0098, 0.1173, 0.8611], ["O", 0.1422, 0.3292, 0.9614], ["O", 0.5737, 0.0441, 0.8023], ["O", 0.8269, 0.1559, 0.9612], ["Y", 0.9652, 0.826, 0.6724], ["Ta", 0.5638, 0.9401, 0.7669], ["O", 0.8516, 0.1941, 0.6496], ["O", 0.2894, 0.8661, 0.8585], ["O", 0.8813, 0.53, 0.6865], ["O", 0.731, 0.2706, 0.7037], ["O", 0.5781, 0.3712, 0.7535], ["Ta", 0.3885, 0.0489, 0.8731], ["O", 0.5744, 0.1532, 0.857], ["O", 0.1398, 0.8075, 0.7559], ["Ta", 0.4579, 0.3161, 0.9377], ["O", 0.9344, 0.9436, 0.8041], ["O", 0.1851, 0.3203, 0.647], ["O", 0.2401, 0.6432, 0.8129], ["O", 0.3385, 0.6388, 0.6482], ["O", 0.2231, 0.2943, 0.7048], ["Ta", 0.7355, 0.8024, 0.7229], ["O", 0.7561, 0.6829, 0.6933], ["O", 0.3391, 0.9902, 0.912], ["O", 0.5486, 0.6148, 0.7255], ["O", 0.7769, 0.3376, 0.8123], ["Y", 0.0377, 0.1535, 0.6776], ["O", 0.6622, 0.8717, 0.789], ["Ta", 0.7625, 0.778, 0.8011], ["O", 0.2947, 0.1327, 0.8617], ["Ta", 0.8675, 0.1174, 0.8798], ["O", 0.3784, 0.8083, 0.7672], ["O", 0.6091, 0.1136, 0.748], ["O", 0.1336, 0.5321, 0.7505], ["O", 0.3054, 0.1282, 0.6455], ["O", 0.8756, 0.1543, 0.8033], ["O", 0.8289, 0.6606, 0.6424], ["Ta", 0.1608, 0.3877, 0.7304], ["O", 0.8882, 0.6688, 0.9586], ["O", 0.0063, 0.4927, 0.9628], ["O", 0.9996, 0.5829, 0.7935], ["O", 0.1477, 0.6985, 0.9164], ["Ta", 0.5302, 0.648, 0.8593], ["O", 0.4659, 0.4784, 0.9578], ["O", 0.7436, 0.4516, 0.8601], ["O", 0.1985, 0.8483, 0.9643], ["O", 0.8072, 0.7787, 0.7564], ["O", 0.2394, 0.5329, 0.8778], ["Ta", 0.6453, 0.976, 0.9338], ["O", 0.017, 0.488, 0.6471], ["Ta", 0.031, 0.1321, 0.788], ["O", 0.8827, 0.9483, 0.7021], ["O", 0.4252, 0.4701, 0.8457], ["Ta", 0.9917, 0.1753, 0.9434], ["Ta", 0.8685, 0.3464, 0.6743], ["O", 0.3337, 0.3396, 0.9107], ["Ta", 0.731, 0.1518, 0.8246], ["O", 0.0268, 0.2585, 0.9068], ["Ta", 0.3245, 0.9977, 0.669], ["Ta", 0.2381, 0.6692, 0.8528], ["Ta", 0.8728, 0.5224, 0.8265], ["Ta", 0.5667, 0.231, 0.7256], ["O", 0.0117, 0.0324, 0.96], ["O", 0.7047, 0.7528, 0.8407], ["O", 0.1051, 0.0462, 0.7588], ["Y", 0.3605, 0.4659, 0.6737], ["O", 0.248, 0.852, 0.6999], ["O", 0.8158, 0.6392, 0.8109], ["O", 0.1523, 0.8241, 0.6474], ["O", 0.6605, 0.861, 0.9613], ["O", 0.4829, 0.8475, 0.9145], ["Ta", 0.1724, 0.6728, 0.7755], ["Ta", 0.5049, 0.4935, 0.7563], ["O", 0.4991, 0.9892, 0.9596], ["O", 0.169, 0.2401, 0.8121], ["Ta", 0.9723, 0.592, 0.9362], ["O", 0.3337, 0.1729, 0.9607], ["O", 0.9794, 0.9881, 0.6449], ["Y", 0.3469, 0.5387, 0.9237], ["O", 0.03, 0.2374, 0.7541], ["O", 0.2639, 0.5487, 0.7035], ["O", 0.0362, 0.5994, 0.8509], ["O", 0.5459, 0.5028, 0.6466], ["Ta", 0.1929, 0.9779, 0.7354], ["O", 0.1494, 0.0101, 0.6963], ["Ta", 0.3175, 0.8423, 0.9372], ["O", 0.4439, 0.7508, 0.8511], ["O", 0.7237, 0.0146, 0.8525], ["O", 0.3122, 0.4164, 0.757], ["Ta", 0.7031, 0.5087, 0.6715]]}, "structure_after_r2scan": {"lattice_angstrom": [[9.567, 5.524, 0.0], [-9.567, 5.524, 0.0], [0.0, 0.0, 46.235]], "sites_fractional": [["Ga", 0.0045, 0.503, 0.6078], ["Ga", 0.1657, 0.8358, 0.6066], ["Ga", 0.0012, 0.0007, 0.6069], ["Ga", 0.1672, 0.3312, 0.6083], ["Ga", 0.3353, 0.6644, 0.6075], ["Ga", 0.3311, 0.1638, 0.6097], ["Ga", 0.5025, 0.5005, 0.6072], ["Ga", 0.6669, 0.835, 0.5999], ["Ga", 0.4969, 0.0003, 0.6063], ["Ga", 0.6698, 0.3365, 0.6082], ["Ga", 0.8349, 0.6667, 0.6043], ["Ga", 0.8345, 0.1739, 0.609], ["N", 0.1694, 0.6696, 0.5935], ["N", 0.332, 0.0011, 0.5925], ["N", 0.1674, 0.1654, 0.5932], ["N", 0.3348, 0.4965, 0.5931], ["N", 0.4999, 0.8347, 0.5926], ["N", 0.501, 0.3315, 0.5942], ["N", 0.666, 0.6675, 0.592], ["N", 0.8334, 0.0058, 0.5937], ["N", 0.6669, 0.168, 0.5943], ["N", 0.8365, 0.4996, 0.5926], ["N", 0.9995, 0.8348, 0.592], ["N", 0.0019, 0.3345, 0.5937], ["Ga", 0.1666, 0.667, 0.5513], ["Ga", 0.3325, 0.0008, 0.5509], ["Ga", 0.1679, 0.1672, 0.5514], ["Ga", 0.3331, 0.4987, 0.5512], ["Ga", 0.4979, 0.8333, 0.5501], ["Ga", 0.4996, 0.332, 0.5517], ["Ga", 0.666, 0.6649, 0.5497], ["Ga", 0.8355, 0.0032, 0.5505], ["Ga", 0.6671, 0.1674, 0.5515], ["Ga", 0.834, 0.499, 0.5508], ["Ga", 0.0008, 0.8341, 0.5504], ["Ga", 0.0009, 0.3338, 0.5515], ["N", 0.0, 0.5, 0.5368], ["N", 0.1667, 0.8333, 0.5368], ["N", 0.0, 0.0, 0.5368], ["N", 0.1667, 0.3333, 0.5368], ["N", 0.3333, 0.6667, 0.5368], ["N", 0.3333, 0.1667, 0.5368], ["N", 0.5, 0.5, 0.5368], ["N", 0.6667, 0.8333, 0.5368], ["N", 0.5, 0.0, 0.5368], ["N", 0.6667, 0.3333, 0.5368], ["N", 0.8333, 0.6667, 0.5368], ["N", 0.8333, 0.1667, 0.5368], ["Ga", 0.0, 0.5, 0.4945], ["Ga", 0.1667, 0.8333, 0.4945], ["Ga", 0.0, 0.0, 0.4945], ["Ga", 0.1667, 0.3333, 0.4945], ["Ga", 0.3333, 0.6667, 0.4945], ["Ga", 0.3333, 0.1667, 0.4945], ["Ga", 0.5, 0.5, 0.4945], ["Ga", 0.6667, 0.8333, 0.4945], ["Ga", 0.5, 0.0, 0.4945], ["Ga", 0.6667, 0.3333, 0.4945], ["Ga", 0.8333, 0.6667, 0.4945], ["Ga", 0.8333, 0.1667, 0.4945], ["N", 0.1667, 0.6667, 0.4807], ["N", 0.3333, 1.0, 0.4807], ["N", 0.1667, 0.1667, 0.4807], ["N", 0.3333, 0.5, 0.4807], ["N", 0.5, 0.8333, 0.4807], ["N", 0.5, 0.3333, 0.4807], ["N", 0.6667, 0.6667, 0.4807], ["N", 0.8333, 1.0, 0.4807], ["N", 0.6667, 0.1667, 0.4807], ["N", 0.8333, 0.5, 0.4807], ["N", 0.0, 0.8333, 0.4807], ["N", 1.0, 0.3333, 0.4807], ["Ga", 0.1667, 0.6667, 0.4383], ["Ga", 0.3333, 1.0, 0.4383], ["Ga", 0.1667, 0.1667, 0.4383], ["Ga", 0.3333, 0.5, 0.4383], ["Ga", 0.5, 0.8333, 0.4383], ["Ga", 0.5, 0.3333, 0.4383], ["Ga", 0.6667, 0.6667, 0.4383], ["Ga", 0.8333, 1.0, 0.4383], ["Ga", 0.6667, 0.1667, 0.4383], ["Ga", 0.8333, 0.5, 0.4383], ["Ga", 0.0, 0.8333, 0.4383], ["Ga", 1.0, 0.3333, 0.4383], ["N", 0.0, 0.5, 0.4245], ["N", 0.1667, 0.8333, 0.4245], ["N", 0.0, 0.0, 0.4245], ["N", 0.1667, 0.3333, 0.4245], ["N", 0.3333, 0.6667, 0.4245], ["N", 0.3333, 0.1667, 0.4245], ["N", 0.5, 0.5, 0.4245], ["N", 0.6667, 0.8333, 0.4245], ["N", 0.5, 0.0, 0.4245], ["N", 0.6667, 0.3333, 0.4245], ["N", 0.8333, 0.6667, 0.4245], ["N", 0.8333, 0.1667, 0.4245], ["Ga", 0.0, 0.5, 0.3822], ["Ga", 0.1667, 0.8333, 0.3822], ["Ga", 0.0, 0.0, 0.3822], ["Ga", 0.1667, 0.3333, 0.3822], ["Ga", 0.3333, 0.6667, 0.3822], ["Ga", 0.3333, 0.1667, 0.3822], ["Ga", 0.5, 0.5, 0.3822], ["Ga", 0.6667, 0.8333, 0.3822], ["Ga", 0.5, 0.0, 0.3822], ["Ga", 0.6667, 0.3333, 0.3822], ["Ga", 0.8333, 0.6667, 0.3822], ["Ga", 0.8333, 0.1667, 0.3822], ["N", 0.1667, 0.6667, 0.3683], ["N", 0.3333, 1.0, 0.3683], ["N", 0.1667, 0.1667, 0.3683], ["N", 0.3333, 0.5, 0.3683], ["N", 0.5, 0.8333, 0.3683], ["N", 0.5, 0.3333, 0.3683], ["N", 0.6667, 0.6667, 0.3683], ["N", 0.8333, 1.0, 0.3683], ["N", 0.6667, 0.1667, 0.3683], ["N", 0.8333, 0.5, 0.3683], ["N", 0.0, 0.8333, 0.3683], ["N", 1.0, 0.3333, 0.3683], ["H", 0.3333, 1.0, 0.3462], ["H", 0.1667, 0.1667, 0.3462], ["H", 0.3333, 0.5, 0.3462], ["H", 0.5, 0.8333, 0.3462], ["H", 0.6667, 0.6667, 0.3462], ["H", 0.6667, 0.1667, 0.3462], ["H", 0.8333, 0.5, 0.3462], ["H", 0.0, 0.8333, 0.3462], ["H", 1.0, 0.3333, 0.3462], ["Ga", 0.0002, 0.5, 0.0025], ["Ga", 0.1669, 0.8356, 0.002], ["Ga", 0.0018, 0.0045, 0.9998], ["Ga", 0.1676, 0.3369, 0.0011], ["Ga", 0.333, 0.6717, 0.9984], ["Ga", 0.3326, 0.1685, 0.0009], ["Ga", 0.4975, 0.5005, 0.9982], ["Ga", 0.6671, 0.8377, 0.9996], ["Ga", 0.5, 0.0022, 0.0005], ["Ga", 0.6614, 0.3379, 0.998], ["Ga", 0.8383, 0.6691, 0.9978], ["Ga", 0.8311, 0.168, 0.0022], ["N", 0.1673, 0.6681, 0.0146], ["N", 0.3345, 0.003, 0.0143], ["N", 0.1675, 0.17, 0.0143], ["N", 0.3342, 0.5058, 0.0129], ["N", 0.4992, 0.8349, 0.014], ["N", 0.4974, 0.3369, 0.0144], ["N", 0.6687, 0.6681, 0.0111], ["N", 0.8342, 0.0017, 0.0144], ["N", 0.6651, 0.1719, 0.0131], ["N", 0.8314, 0.5007, 0.0132], ["N", 0.9998, 0.8371, 0.0134], ["N", 0.9992, 0.3335, 0.015], ["Ga", 0.1677, 0.6669, 0.0565], ["Ga", 0.3339, 0.0008, 0.0564], ["Ga", 0.1668, 0.167, 0.0563], ["Ga", 0.3341, 0.5014, 0.0556], ["Ga", 0.4996, 0.8331, 0.0559], ["Ga", 0.4998, 0.3341, 0.056], ["Ga", 0.667, 0.6665, 0.0549], ["Ga", 0.8336, 0.9998, 0.0563], ["Ga", 0.6661, 0.1679, 0.0559], ["Ga", 0.8322, 0.4999, 0.0557], ["Ga", 0.9993, 0.8337, 0.0559], ["Ga", 0.0001, 0.3332, 0.0568], ["N", 0.0, 0.5, 0.07], ["N", 0.1667, 0.8333, 0.07], ["N", 0.0, 0.0, 0.07], ["N", 0.1667, 0.3333, 0.07], ["N", 0.3333, 0.6667, 0.07], ["N", 0.3333, 0.1667, 0.07], ["N", 0.5, 0.5, 0.07], ["N", 0.6667, 0.8333, 0.07], ["N", 0.5, 0.0, 0.07], ["N", 0.6667, 0.3333, 0.07], ["N", 0.8333, 0.6667, 0.07], ["N", 0.8333, 0.1667, 0.07], ["Ga", 0.0, 0.5, 0.1123], ["Ga", 0.1667, 0.8333, 0.1123], ["Ga", 0.0, 0.0, 0.1123], ["Ga", 0.1667, 0.3333, 0.1123], ["Ga", 0.3333, 0.6667, 0.1123], ["Ga", 0.3333, 0.1667, 0.1123], ["Ga", 0.5, 0.5, 0.1123], ["Ga", 0.6667, 0.8333, 0.1123], ["Ga", 0.5, 0.0, 0.1123], ["Ga", 0.6667, 0.3333, 0.1123], ["Ga", 0.8333, 0.6667, 0.1123], ["Ga", 0.8333, 0.1667, 0.1123], ["N", 0.1667, 0.6667, 0.1262], ["N", 0.3333, 1.0, 0.1262], ["N", 0.1667, 0.1667, 0.1262], ["N", 0.3333, 0.5, 0.1262], ["N", 0.5, 0.8333, 0.1262], ["N", 0.5, 0.3333, 0.1262], ["N", 0.6667, 0.6667, 0.1262], ["N", 0.8333, 1.0, 0.1262], ["N", 0.6667, 0.1667, 0.1262], ["N", 0.8333, 0.5, 0.1262], ["N", 0.0, 0.8333, 0.1262], ["N", 1.0, 0.3333, 0.1262], ["Ga", 0.1667, 0.6667, 0.1685], ["Ga", 0.3333, 1.0, 0.1685], ["Ga", 0.1667, 0.1667, 0.1685], ["Ga", 0.3333, 0.5, 0.1685], ["Ga", 0.5, 0.8333, 0.1685], ["Ga", 0.5, 0.3333, 0.1685], ["Ga", 0.6667, 0.6667, 0.1685], ["Ga", 0.8333, 1.0, 0.1685], ["Ga", 0.6667, 0.1667, 0.1685], ["Ga", 0.8333, 0.5, 0.1685], ["Ga", 0.0, 0.8333, 0.1685], ["Ga", 1.0, 0.3333, 0.1685], ["N", 0.0, 0.5, 0.1824], ["N", 0.1667, 0.8333, 0.1824], ["N", 0.0, 0.0, 0.1824], ["N", 0.1667, 0.3333, 0.1824], ["N", 0.3333, 0.6667, 0.1824], ["N", 0.3333, 0.1667, 0.1824], ["N", 0.5, 0.5, 0.1824], ["N", 0.6667, 0.8333, 0.1824], ["N", 0.5, 0.0, 0.1824], ["N", 0.6667, 0.3333, 0.1824], ["N", 0.8333, 0.6667, 0.1824], ["N", 0.8333, 0.1667, 0.1824], ["Ga", 0.0, 0.5, 0.2247], ["Ga", 0.1667, 0.8333, 0.2247], ["Ga", 0.0, 0.0, 0.2247], ["Ga", 0.1667, 0.3333, 0.2247], ["Ga", 0.3333, 0.6667, 0.2247], ["Ga", 0.3333, 0.1667, 0.2247], ["Ga", 0.5, 0.5, 0.2247], ["Ga", 0.6667, 0.8333, 0.2247], ["Ga", 0.5, 0.0, 0.2247], ["Ga", 0.6667, 0.3333, 0.2247], ["Ga", 0.8333, 0.6667, 0.2247], ["Ga", 0.8333, 0.1667, 0.2247], ["N", 0.1667, 0.6667, 0.2385], ["N", 0.3333, 1.0, 0.2385], ["N", 0.1667, 0.1667, 0.2385], ["N", 0.3333, 0.5, 0.2385], ["N", 0.5, 0.8333, 0.2385], ["N", 0.5, 0.3333, 0.2385], ["N", 0.6667, 0.6667, 0.2385], ["N", 0.8333, 1.0, 0.2385], ["N", 0.6667, 0.1667, 0.2385], ["N", 0.8333, 0.5, 0.2385], ["N", 0.0, 0.8333, 0.2385], ["N", 1.0, 0.3333, 0.2385], ["H", 0.3333, 1.0, 0.2606], ["H", 0.1667, 0.1667, 0.2606], ["H", 0.3333, 0.5, 0.2606], ["H", 0.5, 0.8333, 0.2606], ["H", 0.6667, 0.6667, 0.2606], ["H", 0.6667, 0.1667, 0.2606], ["H", 0.8333, 0.5, 0.2606], ["H", 0.0, 0.8333, 0.2606], ["H", 1.0, 0.3333, 0.2606], ["O", 0.5387, 0.2746, 0.9031], ["O", 0.5872, 0.5894, 0.7923], ["Ta", 0.7208, 0.3267, 0.887], ["O", 0.4651, 0.9837, 0.6451], ["O", 0.447, 0.1132, 0.6971], ["O", 0.3352, 0.6885, 0.958], ["O", 0.6239, 0.3508, 0.9598], ["O", 0.8259, 0.0126, 0.9156], ["Y", 0.2276, 0.2927, 0.8632], ["O", 0.3661, 0.1252, 0.7475], ["O", 0.7091, 0.3672, 0.648], ["O", 0.8517, 0.284, 0.8637], ["O", 0.5281, 0.6345, 0.9002], ["Y", 0.2125, 0.6076, 0.6782], ["O", 0.7099, 0.1593, 0.9099], ["O", 0.6508, 0.9069, 0.734], ["O", 0.5501, 0.389, 0.6973], ["O", 0.8534, 0.4709, 0.9133], ["O", 0.0113, 0.3603, 0.6975], ["O", 0.0043, 0.1173, 0.8607], ["O", 0.144, 0.3342, 0.9612], ["O", 0.5587, 0.0332, 0.8039], ["O", 0.8329, 0.1643, 0.9615], ["Y", 0.9673, 0.8291, 0.6734], ["Ta", 0.5636, 0.9359, 0.7681], ["O", 0.8443, 0.2037, 0.6497], ["O", 0.3015, 0.8716, 0.8595], ["O", 0.865, 0.5319, 0.688], ["O", 0.7267, 0.2701, 0.704], ["O", 0.5975, 0.3798, 0.7528], ["Ta", 0.3917, 0.056, 0.8743], ["O", 0.5776, 0.1639, 0.8582], ["O", 0.1497, 0.8182, 0.7605], ["Ta", 0.459, 0.317, 0.9382], ["O", 0.9268, 0.9554, 0.8078], ["O", 0.1648, 0.3086, 0.6476], ["O", 0.2461, 0.652, 0.8106], ["O", 0.351, 0.649, 0.6453], ["O", 0.166, 0.2301, 0.7074], ["Ta", 0.744, 0.8082, 0.7256], ["O", 0.7487, 0.6867, 0.6943], ["O", 0.339, 0.9975, 0.9131], ["O", 0.5646, 0.6269, 0.7327], ["O", 0.7597, 0.3352, 0.8127], ["Y", 0.9893, 0.1491, 0.6757], ["O", 0.6529, 0.8594, 0.7909], ["Ta", 0.7674, 0.7816, 0.8034], ["O", 0.2907, 0.1305, 0.8623], ["Ta", 0.8672, 0.1252, 0.8796], ["O", 0.3824, 0.8011, 0.7644], ["O", 0.6006, 0.1092, 0.7497], ["O", 0.1601, 0.549, 0.7429], ["O", 0.3254, 0.1509, 0.6494], ["O", 0.8591, 0.1563, 0.8048], ["O", 0.8216, 0.6651, 0.6431], ["Ta", 0.1681, 0.3742, 0.7305], ["O", 0.887, 0.6734, 0.9588], ["O", 0.0136, 0.5037, 0.9624], ["O", 0.9994, 0.5543, 0.7899], ["O", 0.1617, 0.7006, 0.9146], ["Ta", 0.5282, 0.6412, 0.8603], ["O", 0.4648, 0.4775, 0.9581], ["O", 0.7565, 0.4641, 0.8597], ["O", 0.1834, 0.8285, 0.9626], ["O", 0.8221, 0.7918, 0.7591], ["O", 0.2455, 0.5377, 0.8761], ["Ta", 0.6497, 0.9899, 0.9343], ["O", 0.0163, 0.5005, 0.6477], ["Ta", 0.0221, 0.1467, 0.7916], ["O", 0.8916, 0.9505, 0.7032], ["O", 0.4297, 0.4613, 0.848], ["Ta", 0.9939, 0.1776, 0.9429], ["Ta", 0.8658, 0.3643, 0.6746], ["O", 0.3324, 0.3372, 0.9113], ["Ta", 0.712, 0.1514, 0.826], ["O", 0.0384, 0.265, 0.9065], ["Ta", 0.33, 0.9764, 0.6699], ["Ta", 0.2486, 0.6766, 0.851], ["Ta", 0.8829, 0.5246, 0.824], ["Ta", 0.5652, 0.2267, 0.7266], ["O", 0.0153, 0.0376, 0.9602], ["O", 0.7067, 0.7424, 0.843], ["O", 0.0916, 0.0581, 0.7635], ["Y", 0.3469, 0.3593, 0.6746], ["O", 0.2938, 0.8198, 0.6914], ["O", 0.8487, 0.6605, 0.8107], ["O", 0.1542, 0.8539, 0.6463], ["O", 0.6655, 0.8719, 0.9611], ["O", 0.4893, 0.8642, 0.9138], ["Ta", 0.1759, 0.6668, 0.7728], ["Ta", 0.5135, 0.4897, 0.7595], ["O", 0.4995, 0.9947, 0.96], ["O", 0.1625, 0.2594, 0.815], ["Ta", 0.9855, 0.6107, 0.9369], ["O", 0.3342, 0.1719, 0.9608], ["O", 0.9728, 0.9895, 0.6458], ["Y", 0.3345, 0.5294, 0.924], ["O", 0.0293, 0.2577, 0.7584], ["O", 0.3027, 0.4987, 0.7014], ["O", 0.0454, 0.6001, 0.8479], ["O", 0.5341, 0.4951, 0.6466], ["Ta", 0.1864, 0.9899, 0.7426], ["O", 0.1543, 0.958, 0.7028], ["Ta", 0.3211, 0.8437, 0.9361], ["O", 0.4498, 0.7471, 0.8478], ["O", 0.7175, 0.0195, 0.8543], ["O", 0.3167, 0.4002, 0.7565], ["Ta", 0.6925, 0.5167, 0.6718]]}, "definitions": "The barrier for holes is the channel's valence edge less the insulator's, and that for electrons is the insulator's conduction edge less the channel's. By our own rule, the glass's valence edge passes over one filled level for every 20 anions, which in oxides usually puts it 0.2 to 0.7 eV under the highest, and with nitrogen can put it further. Its conduction edge passes over up to as many empty levels that are spread over fewer than ten atoms.", "run_times": ["r²SCAN and HSE06 on the channel's crystal (4 atoms): 11 s on 16 vCPUs (Intel Xeon).", "melt, quench and vibrations of the glass with PET-MAD, 6 runs (99 atoms): 1,159 to 2,492 s each on 4 vCPUs (AMD EPYC, Intel Xeon).", "r²SCAN relaxation of the glass in the DFT code, 6 runs (99 atoms): 208 to 518 s each on 16 vCPUs (AMD EPYC, Intel Xeon).", "levels of the glass in the DFT code, once with HSE06 and twice with dielectric-dependent PBE0, 6 runs (99 atoms): 199 to 825 s each on 16 vCPUs (AMD EPYC, Intel Xeon).", "melt and quench of the insulator on the channel with PET-MAD, 10 runs (276 atoms): 1,174 to 1,927 s each on 16 vCPUs (AMD EPYC).", "r²SCAN relaxation of the stack in the DFT code, 10 runs (366 atoms): 521 to 1,142 s each on 16 vCPUs (Intel Xeon)."]}